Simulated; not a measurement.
{"formula": "C6H8AgIN2", "space_group": "P-1", "property": "electronic permittivity and Born charges", "method": {"name": "HSE06 perturbation theory, with the ions held, on the structure from r²SCAN+rVV10", "program": "dft", "known_error": "In our tests of HSE06 on 19 crystals without moments, the electronic permittivity was typically 2% from the measured one, and at worst 35% too low, but no tested crystal was molecular or hydrogen-bonded."}, "notes": ["The indices and the reflectance, at normal incidence, hold well below the gap and above the vibrations, and the polarisability is by Clausius and Mossotti's relation. A single permittivity is a mean over directions, and the single index and the reflectance follow from the mean electronic permittivity. The principal indices are listed lowest first, and the birefringence is their spread.", "Tensors have x along a and y in the plane of a and b, and a Born tensor is that of the atom at its site's listed position, with a row for each direction of the field. An element's sites are numbered in the structure's order.", "The structure's stability wasn't tested in HSE06.", "The values leave out spin–orbit coupling.", "The remaining notes are on the crystal's structure and ground state.", "r²SCAN+rVV10 puts Cu's and Ag's filled d levels too high, so such a compound's gap is typically 0.6 to 1.1 eV too narrow, and can close."], "caution": "Some of these results are doubtful; see the notes after them.", "values": {"electronic_permittivity": 3.19, "refractive_index": 1.79, "principal_refractive_indices": [1.689, 1.805, 1.859], "birefringence": 0.17, "reflectance_below_the_gap": 0.08, "electronic_polarisability_Å3_per_formula_unit": 20.8, "electronic_permittivity_tensor": [[3.24, 0.23, -0.16], [0.23, 3.08, 0.07], [-0.16, 0.07, 3.25]], "born_charges_e": [{"site": "Ag", "mean": 1.03, "tensor": [[1.2, 0.06, -0.13], [-0.01, 0.93, 0.01], [-0.18, -0.01, 0.97]]}, {"site": "C1", "mean": 0.23, "tensor": [[0.24, 0.22, 0.24], [0.25, 0.22, 0.27], [-0.14, -0.08, 0.24]]}, {"site": "C2", "mean": -0.28, "tensor": [[-0.34, -0.23, -0.2], [-0.18, -0.43, -0.24], [0.02, 0.02, -0.05]]}, {"site": "C3", "mean": -0.24, "tensor": [[-0.03, 0.1, 0.2], [0.09, -0.09, 0.01], [-0.05, -0.19, -0.59]]}, {"site": "C4", "mean": 0.35, "tensor": [[0.35, -0.2, 0], [-0.09, 0.44, 0], [-0.16, 0.15, 0.25]]}, {"site": "C5", "mean": 0.15, "tensor": [[0.04, 0.19, -0.13], [0.21, 0.15, 0.04], [-0.09, 0.02, 0.25]]}, {"site": "C6", "mean": 0.29, "tensor": [[0.17, 0.08, -0.28], [0.08, 0.02, 0.01], [-0.04, 0.23, 0.66]]}, {"site": "N1", "mean": -0.7, "tensor": [[-0.72, -0.12, -0.11], [-0.07, -0.48, -0.18], [0.02, 0.01, -0.88]]}, {"site": "N2", "mean": -0.95, "tensor": [[-0.81, 0.15, 0.01], [0.11, -0.65, -0.09], [0.19, -0.21, -1.38]]}, {"site": "H1", "mean": 0.06, "tensor": [[0, -0.11, 0.02], [-0.13, 0.06, -0.01], [0.06, 0.05, 0.12]]}, {"site": "H2", "mean": 0.42, "tensor": [[0.65, 0.07, 0.23], [0.06, 0.21, 0.05], [0.31, 0.01, 0.4]]}, {"site": "H3", "mean": 0.06, "tensor": [[0.03, -0.15, 0.05], [-0.16, 0.06, 0.04], [0.07, 0.02, 0.09]]}, {"site": "H4", "mean": 0.17, "tensor": [[0.17, -0.01, 0.01], [0, 0.29, -0.02], [0.01, -0.04, 0.03]]}, {"site": "H5", "mean": 0.01, "tensor": [[-0.02, -0.07, -0.01], [-0.13, -0.05, -0.03], [0.02, -0.01, 0.1]]}, {"site": "H6", "mean": 0.16, "tensor": [[0.22, 0, 0.03], [0, 0.15, 0.04], [0.02, 0.03, 0.1]]}, {"site": "H7", "mean": 0.02, "tensor": [[-0.03, 0.04, -0.03], [0.07, 0.08, 0.04], [-0.03, -0.02, 0]]}, {"site": "H8", "mean": 0.25, "tensor": [[0.15, 0.01, 0.07], [-0.09, 0.21, 0.08], [0.02, 0.04, 0.38]]}, {"site": "I", "mean": -1.03, "tensor": [[-1.28, -0.04, 0.03], [-0.02, -1.12, -0.03], [-0.04, 0, -0.69]]}]}, "structure": {"cell": {"a": 4.496, "b": 9.459, "c": 10.604, "alpha": 111.92, "beta": 94.2, "gamma": 96.03}, "sites": [["Ag", "2i", 0.2349, 0.028, 0.4236], ["C", "2i", 0.1583, 0.2194, 0.1358], ["C", "2i", 0.3073, 0.3448, 0.2474], ["C", "2i", 0.3807, 0.6007, 0.9064], ["C", "2i", 0.4596, 0.7807, 0.1565], ["C", "2i", 0.4576, 0.563, 0.7745], ["C", "2i", 0.4592, 0.2709, -0.0126], ["N", "2i", 0.2308, 0.1821, 0.0085], ["N", "2i", 0.3325, 0.9263, 0.197], ["H", "2i", -0.0299, 0.1456, 0.1483], ["H", "2i", 0.1427, 0.9114, 0.1309], ["H", "2i", 0.1961, 0.5323, 0.9272], ["H", "2i", 0.238, 0.3694, 0.3482], ["H", "2i", 0.2956, 0.6935, 0.1671], ["H", "2i", 0.335, 0.4639, 0.6901], ["H", "2i", 0.3401, 0.2026, 0.7712], ["H", "2i", 0.4835, 1.0082, 0.187], ["I", "2i", 0.1854, 0.7631, 0.496]], "relaxed_in": "r²SCAN+rVV10", "starting_structure": "a measured one from the Crystallography Open Database"}, "ground_state": {"method": "r²SCAN+rVV10", "program": "dft", "energy_above_hull_meV_per_atom": 175, "magnetic_order": "none"}, "notes_on_the_results": {"notes": ["Those differ slightly, which adds to the error of any difference between the runs, and can by itself fail a check.", "The field's k-mesh was a little too coarse. So HSE06's response is corrected by two thirds of the change that r²SCAN shows from that mesh to a converged one, since HSE06's electronic permittivity changed by about that share in our tests. Uncorrected, the mean electronic permittivity is 3.17.", "The remaining notes are on the crystal's structure and ground state.", "The crystal's relaxation moved far from the starting structure.", "Its volume ends 7% smaller and its cell's b ends 8% shorter than in the measured structure from which it began. The calculation leaves out thermal and zero-point expansion."]}, "run_times": {"this_property": ["HSE06 single point (36 atoms, 16 k-points): 35 s on 16 vCPUs (Intel Xeon).", "HSE06 DFPT permittivity and Born charges with their ground state (36 atoms, 16 k-points): 10 min on 32 vCPUs (Intel Xeon).", "r²SCAN DFPT permittivity and Born charges with their ground state (36 atoms, 16 k-points): 92 s on 16 vCPUs (Intel Xeon).", "r²SCAN DFPT permittivity and Born charges with their ground state (36 atoms, 48 k-points, further k-points of its own for the field's response): 61 s on 16 vCPUs (Intel Xeon).", "Together these used 6.3 vCPU-hours."]}}